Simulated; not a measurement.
{"formula": "Sc8IrPd2", "space_group": "C2/m", "property": "Bader charges", "method": {"name": "r²SCAN, with Bader's analysis of the density", "program": "our DFT code", "known_error": "In our tests on over 100 crystals, our DFT code's and VASP's mean charges of an element differed by 0.01 e in the median, and by about 0.3 e at most, in perchlorates, where our DFT code's match a calculation with all the electrons."}, "notes": ["Sites are numbered by element in the order of the structure's list, and are given only where an element's atoms differ by 0.05 e or more.", "A Bader charge is not an oxidation state: in a salt it's usually smaller, and in an alloy it also counts how the atoms share the space.", "Our own script averages the atoms' charges, and gives any maximum of the density on a bond between two like atoms of a non-metal or metalloid to those atoms.", "Electrons between the atoms, as in an electride, count as an atom's unless the density has a maximum there.", "The values leave out spin–orbit coupling."], "values": {"mean_charges_e": {"Sc": 1.31, "Ir": -3.98, "Pd": -3.26}, "charges_of_unlike_sites_e": {"Sc1": 1.23, "Sc2": 1.39, "Sc3": 1.28, "Sc4": 1.35}, "mean_basin_volumes_Å3": {"Sc": 13.6, "Ir": 43.2, "Pd": 37.9}}, "structure": {"cell": {"a": 15.895, "b": 4.765, "c": 6.384, "beta": 109.37}, "sites": [["Sc", "4i", 0.0963, 0, 0.4412], ["Sc", "4i", 0.166, 0, 0.9638], ["Sc", "4i", 0.3041, 0, 0.7036], ["Sc", "4i", 0.4705, 0, 0.2072], ["Ir", "2a", 0, 0, 0], ["Pd", "4i", 0.3182, 0, 0.3061]], "relaxed_in": "r²SCAN", "starting_structure": "a calculated one from the Alexandria database"}, "ground_state": {"method": "r²SCAN", "program": "our DFT code", "energy_above_hull_meV_per_atom": 18, "magnetic_order": "none"}, "run_times": {"this_property": ["Our DFT code, r²SCAN single point with Bader charges (11 atoms, 432 k-points): 19 s on 16 vCPUs (AMD EPYC)."]}}